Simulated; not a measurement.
{"formula": "InAl4Sb5", "space_group": "Imm2", "property": "spin–orbit splittings at the band edges", "method": {"name": "r²SCAN with spin–orbit coupling", "program": "dft", "known_error": "In our tests on 11 semiconductors with no atom heavier than tellurium, r²SCAN's split-off energies were typically 5% under the measured ones (in Carrier and Wei, arXiv:cond-mat/0403409), while its gaps are usually too narrow, and its spin splittings have had only one test against measurement (Sakano et al., arXiv:1205.3005)."}, "notes": ["The bands, and so the gap, were made self-consistent with spin–orbit coupling, with no atom moved.", "Coordinates of k are in the reciprocal axes of the conventional cell.", "The remaining notes are on the crystal's structure and ground state.", "The gap in r²SCAN+rVV10 is typically 20 to 30% too narrow, by our tests.", "With spin–orbit coupling a gap in r²SCAN+rVV10 is usually too narrow, so it needn't be nearer the real one than the gap without."], "structure": {"cell": {"a": 4.402, "b": 22.027, "c": 6.228}, "sites": [["In", "2a", 0, 0, 0], ["Al", "4d", 0, 0.2022, 0.0002], ["Al", "4d", 0, 0.3975, 0.9989], ["Sb", "2b", 0, 0.5, 0.2243], ["Sb", "4d", 0, 0.1053, 0.2563], ["Sb", "4d", 0, 0.3, 0.2546]], "relaxed_in": "r²SCAN+rVV10", "starting_structure": "a calculated one, made by putting other elements into a structure from the Materials Project or the Crystallography Open Database and relaxing it with the learned potential PET-OMat"}, "values": {"r²SCAN_gap_without_the_coupling_eV": 1.32, "r²SCAN_gap_with_the_coupling_eV": 1.15, "valence_top_at": "Γ", "conduction_bottom_at": "near k = (0.42, 0, 0)", "valence_spin_splitting_meV": 1, "valence_spin_splitting_coefficient_α_eV_Å": 0.17, "conduction_spin_splitting_meV": 6}, "ground_state": {"method": "r²SCAN+rVV10", "program": "dft", "energy_above_hull_meV_per_atom": 3, "magnetic_order": "none"}, "notes_on_the_results": {"notes": ["Without the coupling, the valence edge at Γ has three levels within 112 meV. With it, the second pair of levels there lies 66 meV lower than the first, and the third 660 meV lower. The closest fit to one threefold level has a split-off energy of 622 meV. That doesn't count as a value, since without the coupling another level lies 584 meV lower, and the coupling here may be strong enough to mingle the two.", "Without the coupling, the conduction edge isn't a threefold level that lies clear of the other bands, so it gets no split-off energy.", "Spins at the valence edge: the band's two branches lie within 1 meV of each other. Near Γ they part by 2αk, with a linear coefficient α of 0.17 eV Å along [1 0 0] and next to nothing across it. The spins keep mostly to one axis, along [0 1 0]. Their component along it makes up 98% of their squared length, with each direction of k weighted by its splitting squared.", "Spins at the conduction edge: the band's two branches lie 5.8 meV apart. The edge lies 0.181 Å⁻¹ from the zone-boundary point k = (0.5, 0.5, 0), where time reversal makes them meet, and 122 meV lower than the band there. That is more than the splitting, so the edge has been moved by something else, and no Rashba coefficient describes it. Close to that point the band's branches part by 2αk, with α of 0.05 eV Å in every direction, which doesn't count as the edge's."]}, "run_times": {"this_property": ["r²SCAN single point, 2 runs (10 atoms): 9 s (120 k-points) and 17 s (25 k-points) on 4 vCPUs.", "r²SCAN single point with band energies, 4 runs (10 atoms, 25 k-points): from 12 s (bands at 7 k-points) to 70 s (bands at 63 k-points) on 4 vCPUs, summing to 2.0 min.", "r²SCAN+SOC single point with band energies (10 atoms, 25 k-points, with a search for the band edges): 3.6 min on 16 vCPUs (Intel Xeon).", "Together these used 68 vCPU-minutes."]}}